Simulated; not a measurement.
{"formula": "PrLuSe3", "space_group": "Cmcm", "property": "relaxed structure and ground state", "method": {"name": "vdW-DF3-opt2", "program": "VASP 6.6.1", "in_general": "The crystal is relaxed with density functional theory in VASP, a plane-wave PAW code, using vdW-DF3-opt2, a nonlocal van der Waals functional, with spin. DFT starts from a learned potential's guess (PET-MAD or PET-OMat) where that lies near the starting structure, and from the starting structure too where the guess goes far. A few collinear magnetic orders are tried wherever a moment survives, and the relaxation keeps the starting symmetry unless such an order lowers it. All this is at 0 K, for perfectly ordered crystals, without zero-point energy, spin–orbit coupling or a Hubbard U. VASP gives the energies, forces and stresses, and our own optimiser moves the atoms and the cell, with the stress corrected for the finite cutoff.", "caveats": ["Holding 4f in the core can leave false steps in formation energy against La and Lu, which keep it in the valence. We haven't measured them in vdW-DF3-opt2. A frozen 4f shell overstates the lanthanides' contraction. In our r²SCAN tests against measured cells, insulators' volumes were typically 2% too large with Pr or Nd and 1 to 2% too small with Dy to Tm, against 0.5% too large with Y, La or Lu.", "Our PAW files hold the 4f electrons of Pr in the core, as those of a trivalent ion, so its 4f moments and levels are left out unless a method treats that shell by name."]}, "notes": ["Pr is calculated as trivalent, with its 4f electrons held in the core, so their moment and levels are left out.", "Holding 4f in the core can leave false steps in formation energy against La and Lu, which keep it in the valence. We haven't measured them in vdW-DF3-opt2. A frozen 4f shell overstates the lanthanides' contraction. In our r²SCAN tests against measured cells, insulators' volumes were typically 2% too large with Pr or Nd and 1 to 2% too small with Dy to Tm, against 0.5% too large with Y, La or Lu."], "values": {"volume_Å3_per_atom": 25.92, "density_g_per_cm3": 7.08, "formation_energy_eV_per_atom": -1.902, "band_gap_eV": 0.36, "least_direct_gap_eV": 0.81, "magnetic_order_without_4f_moments": "none"}, "structure": {"cell": {"a": 4.018, "b": 13.001, "c": 9.923}, "sites": [["Pr", "4c", 0, 0.252, 0.25], ["Lu", "4a", 0, 0, 0], ["Se", "4c", 0, 0.9165, 0.25], ["Se", "8f", 0, 0.3561, 0.5606]], "relaxed_in": "vdW-DF3-opt2", "starting_structure": "a measured one from the Crystallography Open Database", "before_relaxation": {"space_group": "Cmcm", "cell": {"a": 4.005, "b": 12.996, "c": 9.865}, "sites": [["Pr", "4c", 0, 0.2518, 0.25], ["Lu", "4a", 0, 0, 0], ["Se", "4c", 0, 0.9135, 0.25], ["Se", "8f", 0, 0.3562, 0.5623]]}}, "measured": ["Measured at 193 K: a = 4.005 Å, b = 12.996 Å and c = 9.865 Å (Jin et al., Inorganic Chemistry, 2007; COD 4338939). The relaxed volume is 0.9% larger. In the measured cell, the relaxed fractional coordinates put every atom within 0.04 Å of its measured place."], "notes_on_the_results": {"notes": ["Relaxed PrLuSe₃: space group Cmcm, 10 atoms in the primitive cell, 25.92 Å³ per atom, 7.08 g/cm³", "Neighbours: Pr has 8 Se (2 at 2.93, 4 at 3.09 and 2 at 3.37 Å). Lu has 6 Se (2 at 2.71 and 4 at 2.81 Å) [LuSe₆ octahedron, angles 86 to 94°]. Se1 has 2 Lu at 2.71 Å and 2 Pr at 2.93 Å. Se2 has 2 Lu at 2.81 Å and 3 Pr (2 at 3.09 and 1 at 3.37 Å).", "Formation energy: −1.902 eV per atom, from double hcp Pr (space group P6_3/mmc), hcp Lu (space group P6_3/mmc) and trigonal Se (space group P3_121).", "Magnetism: no moments survive from a start with parallel spins. Pr's 4f moment is left out, since its 4f electrons are held in the core.", "Band gap (vdW-DF3-opt2): 0.36 eV, indirect, from Γ to the zone-boundary point k = (0, 1, 0). The least direct gap is 0.81 eV, at a point near k = (0, 0.67, 0). Here k is in the reciprocal axes of the conventional cell."]}, "run_times": {"this_calculation": ["VASP, vdW-DF3-opt2 single point, 2 runs (10 atoms): 49 s (24 k-points, spin-polarised, light settings) and 79 s (96 k-points) on 16 vCPUs (Intel Xeon).", "The learned potential PET-OMat, finite-difference Hessian to precondition DFT's relaxation (10 atoms): 6 s on 4 vCPUs (AMD EPYC).", "VASP, vdW-DF3-opt2 relaxation (10 atoms, 48 k-points, 3 steps): 2.2 min on 16 vCPUs (Intel Xeon).", "VASP, vdW-DF3-opt2 single point with band energies (10 atoms, 96 k-points, bands at 114 k-points): 3.0 min on 16 vCPUs (Intel Xeon).", "Together these used 1.9 vCPU-hours."]}}